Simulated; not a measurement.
{"formula": "Dy2OS2", "space_group": "P2_1/c", "property": "dielectric response", "method": {"name": "r²SCAN perturbation theory, at 0 K", "program": "our DFT code", "known_error": "In our tests against measurements, in r²SCAN, electronic permittivities of main-group and closed-shell compounds were typically 4% too high (65 crystals), and static ones under 20 were 4% off (85, mostly measured at room temperature); in oxides with 4f in the core, three electronic ones were within 7% and four static ones under 30 were 1 to 22% off."}, "notes": ["The indices and the reflectance, at normal incidence, hold well below the gap and above the vibrations, and the polarisability is by Clausius and Mossotti's relation. A single permittivity is a mean over directions, and the single index and the reflectance follow from the mean electronic permittivity. The principal indices are listed lowest first, and the birefringence is their spread.", "Tensors have x along a and y in the plane of a and b, and a Born tensor is that of the atom at its site's listed position, with a row for each direction of the field. An element's sites are numbered in the structure's order.", "The listed frequencies are harmonic, at Γ and transverse, with each degenerate set given once. Stability away from Γ wasn't calculated.", "The remaining notes are on the crystal's structure and ground state.", "Dy is calculated as trivalent, with its 4f electrons held in the core, so their moment and levels are left out. Its PAW file is pslibrary's, regenerated with an added f projector that was set by agreement with VASP.", "The gap in r²SCAN is usually too narrow, but the 4f levels that are left out, above all Pr's and Tb's, can really lie inside a wide gap, and make the real one narrower still."], "structure": {"cell": {"a": 8.256, "b": 6.879, "c": 6.849, "beta": 99.44}, "sites": [["Dy", "4e", 0.0763, 0.1434, 0.3218], ["Dy", "4e", 0.3613, 0.5539, 0.2497], ["O", "4e", 0.1166, 0.0871, 0.6498], ["S", "4e", 0.1801, 0.6344, 0.5754], ["S", "4e", 0.4236, 0.2229, 0.4697]], "relaxed_in": "r²SCAN", "starting_structure": "a measured one from the Crystallography Open Database"}, "values": {"static_permittivity": 16.4, "electronic_permittivity": 5.82, "ionic_permittivity": 10.6, "refractive_index": 2.41, "principal_refractive_indices": [2.356, 2.432, 2.445], "birefringence": 0.089, "reflectance_below_the_gap": 0.171, "electronic_polarisability_Å3_per_formula_unit": 14.1, "static_permittivity_tensor": [[16.7, 0, 0], [0, 15.8, 0], [0, 0, 16.8]], "electronic_permittivity_tensor": [[5.78, 0, -0.21], [0, 5.92, 0], [-0.21, 0, 5.75]], "born_charges_e": [{"site": "Dy1", "mean": 3.98, "tensor": [[4.0, 0.18, -0.28], [0.12, 3.92, -0.04], [-0.15, -0.02, 4.02]]}, {"site": "Dy2", "mean": 3.86, "tensor": [[3.81, -0.05, -0.08], [0.13, 4.13, -0.02], [-0.1, -0.1, 3.65]]}, {"site": "O", "mean": -2.9, "tensor": [[-2.98, 0.18, 0.07], [0.2, -2.93, 0.12], [-0.03, 0.1, -2.79]]}, {"site": "S1", "mean": -2.51, "tensor": [[-2.54, -0.17, 0.39], [-0.18, -2.45, -0.19], [0.28, -0.18, -2.53]]}, {"site": "S2", "mean": -2.44, "tensor": [[-2.29, -0.22, -0.1], [-0.12, -2.67, 0.18], [0, 0.36, -2.35]]}], "infrared_active_frequencies_cm-1": [67, 83, 97, 104, 113, 126, 142, 157, 159, 175, 182, 191, 204, 210, 220, 231, 237, 242, 262, 279, 305, 387, 396, 427, 438, 469, 470], "permittivity_that_each_adds": [0.05, 0.13, 0.0, 0.09, 0.01, 0.03, 1.16, 1.39, 0.01, 0.16, 0.02, 1.56, 1.55, 1.07, 1.02, 0.37, 0.03, 0.57, 0.0, 0.07, 0.08, 0.24, 0.42, 0.15, 0.37, 0.04, 0.04], "other_optical_frequencies_cm-1": [66, 81, 81, 96, 101, 109, 119, 123, 131, 143, 154, 178, 191, 193, 205, 222, 225, 240, 242, 269, 282, 283, 286, 311, 392, 392, 418, 429, 481, 528], "highest_polar_longitudinal_frequency_cm-1": 501}, "ground_state": {"method": "r²SCAN", "program": "our DFT code", "energy_above_hull_meV_per_atom": 9, "magnetic_order_without_4f_moments": "none"}, "notes_on_the_results": {"notes": ["Of the 10.6 that the ions add to the mean permittivity, 1.56 comes from the vibration at 191 cm⁻¹ (kinetic energy 83% S and 14% Dy), 1.55 from that at 204 cm⁻¹ (87% S and 12% Dy) and 1.39 from that at 157 cm⁻¹ (50% S and 49% Dy). The lowest vibration that adds 0.1 or more is at 83 cm⁻¹ (91% Dy), and adds 0.13. The polar vibrations' mean frequency, weighted by what each adds and taken over inverse squares, is 187 cm⁻¹.", "The lowest optical vibration's kinetic energy is 86% Dy and 12% S, and the highest one's 98% O.", "The structure's symmetry forbids piezoelectricity."]}, "run_times": {"this_property": ["Our DFT code, r²SCAN DFPT Γ-point phonons, permittivity and Born charges with their ground state (20 atoms, 30 k-points, 288-point k-mesh for the field's response in a reduced basis): 11 min on 16 vCPUs (AMD EPYC)."]}}